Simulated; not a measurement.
{"formula": "AgPbBiCl6", "space_group": "P-31c", "property": "relaxed structure and formation energy", "method": {"name": "r²SCAN+rVV10", "program": "dft"}, "notes": ["A learned potential took the relaxation's first steps, and DFT finished it. No distortion of lower symmetry was looked for, except any that an order of spins or orbitals brings, so the crystal may be unstable against one.", "The values with spin–orbit coupling rest on a further run, with no atom moved. All the others leave it out. In our tests on four compounds of Pb, formation energies lay 0.12 eV per atom below measured enthalpies on average without the coupling, and 0.03 below with it.", "The hull is built from a list of measured and predicted phases of these elements, in the same method. Most of those were relaxed by a learned potential and then loosely by DFT, which in a few left the potential's cell as it was.", "In our tests the cohesive energies of 22 transition metals missed by 0.4 eV per atom on average, and a compound carries its elements' errors in proportion.", "Without spin–orbit coupling, which lowers free atoms of Tl, Pb, Bi and Po, the cohesive energy is too high.", "The formation energy is relative to fcc Ag, fcc Pb, rhombohedral Bi and Cl₂ molecules.", "Our list of phases has no other structure of this formula, so none was compared.", "r²SCAN+rVV10 puts Cu's and Ag's filled d levels too high, so such a compound's gap is typically 1 to 2 eV too narrow, and can close.", "With spin–orbit coupling a gap in r²SCAN+rVV10 is usually too narrow, so it needn't be nearer the real one than the gap without."], "values": {"formation_energy_eV_per_atom": -1.153, "energy_above_hull_meV_per_atom": 32, "cohesive_energy_eV_per_atom": 3.01, "band_gap_eV": 2.92, "gap_is_direct": false, "least_direct_gap_eV": 3.03, "density_g_per_cm3": 4.75, "volume_Å3_per_atom": 28.64, "magnetic_order": "none", "formation_energy_with_spin_orbit_eV_per_atom": -1.068, "band_gap_with_spin_orbit_eV": 1.73, "least_direct_gap_with_spin_orbit_eV": 1.93, "dimensions_of_bonding": 3, "is_polar": false, "nearest_neighbours_Å": {"Bi–Cl": 2.72, "Ag–Cl": 2.73, "Pb–Cl": 2.89}, "neighbours": {"Ag": "6 Cl at 2.73 Å [AgCl₆ octahedron, angles 86 to 92°]", "Pb": "6 Cl at 2.89 Å [PbCl₆ octahedron]", "Bi": "6 Cl at 2.72 Å [BiCl₆ octahedron]", "Cl": "1 Bi at 2.72 Å, 1 Ag at 2.73 Å and 1 Pb at 2.89 Å"}, "shortest_distances_of_other_pairs_Å": {"Ag–Bi": 3.98}, "lowest_mixture_of_other_formulas": [{"formula": "BiCl3", "space_group": "Cmc2_1", "share_of_atoms": 0.444, "formation_energy_eV_per_atom": -1.23, "structure_is_from": "our own calculations"}, {"formula": "PbCl2", "space_group": "Pnma", "share_of_atoms": 0.333, "formation_energy_eV_per_atom": -1.464, "structure_is_from": "the Materials Project"}, {"formula": "AgCl", "space_group": "Fm-3m", "share_of_atoms": 0.222, "formation_energy_eV_per_atom": -0.673, "structure_is_from": "the Materials Project"}], "energy_above_that_mixture_meV_per_atom": 32}, "structure": {"cell": {"a": 6.9, "c": 12.506}, "sites": [["Ag", "2c", "1/3", "2/3", 0.25], ["Pb", "2b", 0, 0, 0], ["Bi", "2d", "2/3", "1/3", 0.25], ["Cl", "12i", 0.0011, 0.3504, 0.6268]], "relaxed_in": "r²SCAN+rVV10", "before_relaxation": {"source": "a calculated one from the Alexandria database", "space_group": "P-31c", "cell": {"a": 7.014, "c": 12.744}, "sites": [["Ag", "2c", "1/3", "2/3", 0.25], ["Pb", "2b", 0, 0, 0], ["Bi", "2d", "2/3", "1/3", 0.25], ["Cl", "12i", 0.0047, 0.3488, 0.6292]]}}, "notes_on_the_results": {"notes": ["Through its 6 Cl, Ag shares edges with 3 Bi, and corners with 6 Pb. Through its 6 Cl, Pb shares corners with 6 Ag and 6 Bi. Through its 6 Cl, Bi shares edges with 3 Ag, and corners with 6 Pb.", "No moments survive from a start with parallel spins.", "The band gap is indirect, from a point near k = (0.33, 0.33, 0.42) to Γ. The least direct gap lies at a point near k = (0.44, −0.21, 0.38). Here k is in the reciprocal axes of the conventional cell."], "on_the_method": {"known_error": "On compounds with a large volume per atom in our tests, it missed measured formation enthalpies by 0.06 eV per atom and volumes by 1.7% on average. Its competing phases and elements may have used any of our builds. Put on one zero, their energies agreed within 0.13 meV per atom in nine of ten, but about one magnetic run in fifty ended in another state."}}, "run_times": {"relaxation_and_ground_state": ["The learned potential PET-MAD, first guess at the structure, which DFT may not use (18 atoms): 15 s on 4 vCPUs (AMD EPYC).", "r²SCAN+rVV10 single point, 3 runs (18 atoms): from 10 s (18 k-points) to 31 s (32 k-points, spin-polarised) on 4 vCPUs (Intel Xeon), summing to 63 s.", "r²SCAN+rVV10 relaxation (18 atoms, 32 k-points, 6 steps): 13 s on 16 vCPUs (Intel Xeon).", "r²SCAN+rVV10 single point with band energies, 3 runs (18 atoms, 32 k-points): from 9 s (bands at 25 k-points) to 15 s (bands at 33 k-points) on 16 vCPUs (Intel Xeon), summing to 37 s.", "r²SCAN+rVV10+SOC single point with band energies, 2 runs (18 atoms, 18 k-points): 42 s (with a search for the band edges over many further k-points) and 47 s (bands at 10 k-points) on 16 vCPUs (Intel Xeon).", "Together these used 42 vCPU-minutes."]}}